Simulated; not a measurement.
{"formula": "Hg3UTe2Cl6", "space_group": "P2_1/c", "property": "effective masses", "method": {"name": "r²SCAN+rVV10 without spin–orbit coupling or phonons, as the bare bands' conductivity masses, averaged over each edge's carriers at 300 K", "program": "The DFT code and BoltzTraP2 26.3.1", "known_error": "Our tests don't cover masses that fail their checks, or that are from a gap under 0.1 eV."}, "notes": ["Values are capped at 50 mₑ. A heavier mass is only rough, and the interpolation's noise can make it far too light.", "In reality an actinide's 5f bands are much changed by spin–orbit coupling and by correlation, which are left out, so the figures for any edge that is made of them are only a rough guide.", "The remaining notes are on the crystal's structure and ground state.", "A partly filled 5f shell has several states in r²SCAN, and a calculation can end in one that is up to 0.1 eV per atom above the lowest, with another gap and another ranking of the magnetic orders.", "The ground state's moments on uranium are the spins alone, without the orbital moments that spin–orbit coupling brings. The real moments on uranium, and their order, may be quite different, or they may vanish.", "r²SCAN puts the filled 5f levels of uranium too high and the empty ones too low, so the real gap may be much wider than r²SCAN's, as it was by 1.5 to 2 eV in our tests of three dioxides.", "r²SCAN+rVV10 can choose the wrong magnetic order, or give one to a crystal that really has none."], "caution": "The crystal's structure or ground state is in some doubt; see the notes after the results.", "values": {"electron_mass_mₑ": null, "hole_mass_mₑ": null}, "structure": {"cell": {"a": 6.801, "b": 7.885, "c": 13.645, "beta": 91.83}, "sites": [["Hg", "2a", 0, 0, 0], ["Hg", "4e", 0.0006, 0.2046, 0.2629], ["U", "2d", 0.5, 0, 0.5], ["Te", "4e", 0.2083, 0.5328, 0.6701], ["Cl", "4e", 0.1778, 0.658, 0.9404], ["Cl", "4e", 0.334, 0.0535, 0.6683], ["Cl", "4e", 0.3445, 0.2199, 0.927]], "relaxed_in": "r²SCAN+rVV10", "starting_structure": "a calculated one from the Materials Project"}, "ground_state": {"method": "r²SCAN+rVV10", "program": "dft", "energy_above_hull_meV_per_atom": 0, "magnetic_order": "ferromagnetic", "kind_of_order_is_decided_in_this_method": false}, "notes_on_the_results": {"notes": ["Carrier masses, by BoltzTraP2 on the DFT code's bands in r²SCAN+rVV10 without spin–orbit coupling, whose gap is 1.08 eV. They are averaged over the carriers in all of a band edge's valleys at 300 K, with one relaxation time. Below, k is in the reciprocal axes of the conventional cell. The figures in these notes are only a guide, and aren't given as values.", "Electrons, whose edge lies at the zone-boundary point k = (0.5, 0, 0): 19.3 mₑ at 2° from c, 21.5 along b and 30.7 at 2° from the normal to the bc plane, with a harmonic mean of 22.9. Their density-of-states mass, that of one band with both spins which would hold as many carriers as all their valleys do, is 9.36 mₑ. At the edge's own wavevector, the next band of its spin lies 0.13 eV higher. Among the states within 0.1 eV of the edge, that vertical distance falls to zero. The other spin's edge lies about 0.67 eV higher.", "Holes, whose edge lies at the zone-boundary point k = (0.5, 0, 0): 57 mₑ at 26° from [101], 140 along b and 320 at 11° from [10−1], with a harmonic mean of 110. Their density-of-states mass, that of one band with both spins which would hold as many carriers as all their valleys do, is 12.5 mₑ. At the edge's own wavevector, the next band of its spin lies 0.03 eV lower. Among the states within 0.1 eV of the edge, that vertical distance falls to zero. The other spin's edge lies about 1.46 eV lower.", "The interpolation failed our checks on a uniform k-mesh of 72 points, so these masses are from one of 576, with any finer points near the band edges.", "These masses aren't settled, since they fail our usual checks: the k-points miss the bottom of a valley that lies at or near a band edge; an interpolated band edge lies 30 meV from the calculated one.", "The remaining notes are on the crystal's structure and ground state.", "The magnetic order is undecided, since the lowest states are too close to rank with confidence.", "The gap depends on the order: in r²SCAN+rVV10 and on the same k-points, another state, with opposed spins and no net moment, has a gap that is 0.06 eV wider."]}, "run_times": {"this_property": ["r²SCAN+rVV10 single point with band energies, 38 runs (24 atoms, 48 k-points, spin-polarised): from 41 s (bands at 5 k-points) to 3.9 min (bands at 374 k-points) on 16 vCPUs (AMD EPYC), summing to 1.7 h.", "BoltzTraP2, band interpolation and Boltzmann transport, 2 runs (24 atoms, 10 bands): 11 s (87 irreducible k-points) and 25 s (403 irreducible k-points) on 4 vCPUs (AMD EPYC).", "BoltzTraP2, band interpolation and Boltzmann transport (24 atoms, 10 bands, 1,628 irreducible k-points): 3.1 min on 32 vCPUs (AMD EPYC).", "Together these used 29 vCPU-hours."]}}